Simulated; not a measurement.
{"formula": "TaNb2MoCo2", "space_group": "Fmm2", "property": "orbital make-up of the electronic states", "method": {"name": "r²SCAN, with Löwdin's projections of the states", "program": "our DFT code", "known_error": "In our tests on 61 crystals, our DFT code and VASP agreed within 0.05 eV on a centre and 1 point on a share nine times in ten, but another choice of orbitals often changes a share by 10 to 60% of itself, and typically moves a centre by 0.1 eV, or by 0.3 for an early metal's d and 0.7 for a metal's p."}, "notes": ["Our DFT code projects the states on free atoms' orbitals, made orthogonal by Löwdin's method, and our own script averages over energy, so counts and shares are approximate.", "A shell's centre is the mean energy of the middle 80% of its filled states, over all its element's atoms, and its marks are the means around their 10% and 90% points. Its count includes its share of the bonds, so a formally empty shell has one too.", "Energies are from the Fermi level, and states are counted down to −12 eV, or −17 for Ta 5d, Nb 4d and Mo 4d. A shell may have gaps between its marks, so its centre is a mean and needn't be a level. Weight in a distant band can pull a mark far out, and the centre too.", "Densities of states are of both spins, and are converged to about 5%, except beside narrow peaks and in dips. Those at the Fermi level are averaged over about 0.1 eV, so beside a steep edge they take in its tail.", "The rest of the states lies in shells that aren't named, such as most elements' outer s, or in no orbital, as between the atoms. Most metals' empty p shells aren't projected on, so their neighbours' counts and shares take in part of that weight.", "These states are calculated without spin–orbit coupling, which would split Ta 5d.", "The remaining notes are on the crystal's structure and ground state.", "r²SCAN puts the magnetic metals Cr, Fe and Co too low in energy beside many of their compounds, so one that has been made can seem unstable, most of all where that element is among its competing phases."], "structure": {"cell": {"a": 4.923, "b": 8.554, "c": 8.527}, "sites": [["Ta", "4a", 0, 0, 0], ["Nb", "8c", 0, 0.1602, 0.3413], ["Mo", "4a", 0, 0, 0.6813], ["Co", "8b", 0.25, 0.25, 0.0916]], "relaxed_in": "r²SCAN", "starting_structure": "a calculated one, made by putting other elements into a structure from the Materials Project or the Crystallography Open Database and relaxing it with the learned potential PET-OMat"}, "values": {"filled_shells": {"Ta 5d": {"electrons_per_atom": 3.9, "centre_eV": -2.35, "lower_mark_eV": -4.3, "upper_mark_eV": -0.5}, "Nb 4d": {"electrons_per_atom": 4.3, "centre_eV": -2.34, "lower_mark_eV": -4.4, "upper_mark_eV": -0.5}, "Mo 4d": {"electrons_per_atom": 5.3, "centre_eV": -2.31, "lower_mark_eV": -4.3, "upper_mark_eV": -0.6}, "Co 3d": {"electrons_per_atom": 7.8, "centre_eV": -2.26, "lower_mark_eV": -3.8, "upper_mark_eV": -0.8}}, "states_at_the_fermi_level_per_eV_per_atom": 0.83, "mean_states_per_eV_per_atom_in_ranges_from_the_fermi_level": {"−1.5 to 0 eV": 1.23, "−0.3 to 0 eV": 0.79, "0 to 0.3 eV": 1.01, "0 to 1.5 eV": 0.93}, "shares_at_the_fermi_level_percent": {"Nb 4d": 33, "Co 3d": 21, "Mo 4d": 18, "Ta 5d": 13, "the rest": 15}, "states_at_the_fermi_level_per_eV_per_atom_of_its_element": {"Ta 5d": 0.67, "Nb 4d": 0.81, "Mo 4d": 0.9, "Co 3d": 0.53}}, "ground_state": {"method": "r²SCAN", "program": "our DFT code", "energy_above_hull_meV_per_atom": 82, "magnetic_order": "none"}, "notes_on_the_results": {"notes": ["Within 1.5 eV of the Fermi level the density of states, per eV and atom and averaged over about 0.1 eV, is highest (1.73) at −0.95 eV. Within 1.5 eV of the Fermi level it is lowest (0.77) at −0.10 eV."]}, "run_times": {"this_property": ["Our DFT code, r²SCAN single point with density of states (6 atoms, 9×9×9 k-mesh, 17×17×17 k-mesh for the density of states): 31 s on 16 vCPUs (AMD EPYC)."]}}